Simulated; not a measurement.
{"formula": "SnP2O6F2", "space_group": "P-3", "property": "relaxed structure and formation energy", "method": {"name": "r²SCAN+rVV10", "program": "dft", "known_error": "On layered crystals in our tests, it missed measured formation enthalpies by 0.08 eV per atom and volumes by 1.9% on average. Its competing phases and elements may have used one too. Put on one zero, their energies agreed within 0.13 meV per atom in nine of ten, but about one magnetic run in fifty ended in another state."}, "notes": ["The values with spin–orbit coupling rest on a further run, with no atom moved. All the others leave it out.", "The hull is built from a list of measured and predicted phases of these elements, in the same method. Most of those were relaxed by a learned potential and then loosely by DFT, which in a few left the potential's cell as it was.", "Our list of phases has no other structure of this formula, so none was compared.", "The gap in r²SCAN+rVV10 is typically 20 to 30% too narrow, by our tests."], "caution": "Some of these results are doubtful; see the notes after them.", "structure": {"cell": {"a": 5.005, "c": 6.66}, "sites": [["Sn", "1a", 0, 0, 0], ["P", "2d", "1/3", "2/3", 0.2386], ["O", "6g", 0.0645, 0.356, 0.1785], ["F", "2d", "1/3", "2/3", 0.4699]], "relaxed_in": "r²SCAN+rVV10", "before_relaxation": {"source": "a calculated one from the Open Quantum Materials Database", "space_group": "P-3", "cell": {"a": 5.355, "c": 5.353}, "sites": [["Sn", "1a", 0, 0, 0], ["P", "2d", "1/3", "2/3", 0.2883], ["O", "6g", 0.1533, 0.3515, 0.2213], ["F", "2d", "1/3", "2/3", 0.5804]]}}, "values": {"formation_energy_eV_per_atom": -2.438, "energy_above_hull_meV_per_atom": 0, "cohesive_energy_eV_per_atom": 5.11, "band_gap_eV": 5.41, "gap_is_direct": false, "least_direct_gap_eV": 5.63, "density_g_per_cm3": 3.62, "volume_Å3_per_atom": 13.13, "magnetic_order": "none", "formation_energy_with_spin_orbit_eV_per_atom": -2.436, "band_gap_with_spin_orbit_eV": 5.41, "least_direct_gap_with_spin_orbit_eV": 5.63, "dimensions_of_bonding": 2, "is_polar": false, "nearest_neighbours_Å": {"P–O": 1.52, "P–F": 1.54, "Sn–O": 2.03}, "neighbours": {"Sn": "6 O at 2.03 Å [SnO₆ octahedron]", "P": "3 O at 1.52 Å and 1 F at 1.54 Å", "O": "1 P at 1.52 Å and 1 Sn at 2.03 Å (P–O–Sn 137°)", "F": "1 P at 1.54 Å"}, "lowest_mixture_of_other_formulas": [{"formula": "SnP2O7", "space_group": "P-1", "share_of_atoms": 0.606, "formation_energy_eV_per_atom": -2.277, "structure_is_from": "the Materials Project"}, {"formula": "Sn(PO4)F", "space_group": "Pnma", "share_of_atoms": 0.212, "formation_energy_eV_per_atom": -2.34, "structure_is_from": "the Materials Project"}, {"formula": "PF5", "space_group": "P6_3/mmc", "share_of_atoms": 0.182, "formation_energy_eV_per_atom": -2.827, "structure_is_from": "the Materials Project"}], "energy_above_that_mixture_meV_per_atom": -48}, "notes_on_the_results": {"notes": ["DFT reaches this structure both by itself and after a learned potential has taken the relaxation's first steps. No distortion of lower symmetry was looked for, except any that an order of spins or orbitals brings, so the crystal may be unstable against one.", "The crystal's relaxation moved far from the starting structure.", "Through its 6 O, Sn shares corners with 6 P. Through its 3 O and 1 F, P shares corners with 3 Sn.", "The strongest bonds, judged by their lengths, form layers, and the shortest contact between those is F–F at 2.92 Å.", "The formation energy is relative to grey Sn, black P (measured enthalpies usually start from red P or else from white P, which lies higher), O₂ molecules and F₂ molecules.", "No moments survive from a start with parallel spins.", "The band gap is indirect, from L to Γ. The least direct gap lies at Γ."]}, "run_times": {"relaxation_and_ground_state": ["The learned potential PET-MAD, first guess at the structure, which DFT may not use (11 atoms): 22 s on 4 vCPUs (AMD EPYC).", "r²SCAN+rVV10 single point, 3 runs (11 atoms): from 6 s (48 k-points) to 7 s (81 k-points, spin-polarised) on 4 vCPUs, summing to 20 s.", "r²SCAN+rVV10 relaxation, 3 runs (11 atoms): from 6 s (48 k-points, 3 steps) to 14 s (4×4×4 k-mesh, 10 steps) on 4 vCPUs, summing to 34 s.", "r²SCAN+rVV10 relaxation (11 atoms, 288 k-points, 2 steps): 5 s on 16 vCPUs (AMD EPYC).", "r²SCAN+rVV10 single point with band energies (11 atoms, 81 k-points, bands at 88 k-points): 5 s on 16 vCPUs (AMD EPYC).", "r²SCAN+rVV10 single point with band energies (11 atoms, 81 k-points, bands at 25 k-points): 7 s on 4 vCPUs (AMD EPYC).", "r²SCAN+rVV10+SOC single point with band energies (11 atoms, 48 k-points, bands at 9 k-points): 5 s on 16 vCPUs (AMD EPYC).", "Together these used 9.5 vCPU-minutes."]}}